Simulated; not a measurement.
{"material": "amorphous SiO₂/largely crystalline HfO₂ with an oxide layer of Hg, at 3.6×10¹⁴ cations/cm²", "family": "thinner and thicker dipole layers between amorphous silica and largely crystalline hafnia", "design": {"dopant": "Hg", "codopant": null, "share": 50, "cations": 4}, "added_cations_1e14_per_cm2": {"Hg": 3.63}, "method": "Learned potentials made this structure. NEP89 quenched the two films, and PET-MAD relaxed them, and then, with every mass set to 25 u, melted the middle of the stack at 5000 K, held it at 3200 K for 4.5 ps, cooled it to 1400 K in 9 ps and then to 100 K, and relaxed it. r²SCAN at 500 eV (PAW, Γ point, dipole correction) then relaxed it for up to 12 steps, towards 0.12 eV/Å. Atoms tagged 0 stayed where the potentials put them, and those tagged 2 moved as one body. The undoped stacks' and crystalline oxides' values were calculated beforehand in the DFT code, with the same PAW files. A threshold shift is the vacuum step of a blank, which is the same stack with a layer of HfO₂, less this stack's. The blank's layer has as many cations as this one. What HSE06 adds to the blank is taken from a blank with eight. No cell was tested for whether bonds still join the silica to the hafnia.", "check_against_measurements": "At this dose the method failed its check. With La, Al and Y, mean shifts from the blank were 0.165 V off, where predicting no shift gives 0.166, though the three came out in the measured order. From the stack with no layer, which wasn't the check's zero, they were 0.05 V off. The measured values were interpolated or scaled from other doses, and the other elements and quantities are unchecked at this one. No measured shift was compared for Hg.", "limits": "There is no silicon channel, gate metal or fixed charge, and the layer was put at the interface by hand. The potentials have no explicit long-range electrostatics. PET-MAD's energies favour large dipoles more than r²SCAN's do, so it probably exaggerates differences between layers. The slab's free faces can set its gap. The melt's height is fixed by an assumed volume for each oxide, which the added thickness mostly repeats.", "note": "This is one small glass. Its step scatters from glass to glass by 0.6 to 1.2 V, depending on the layer, so only the mean of many is a prediction. A state's shares are as the DFT code divides it among the atoms, and another division would give other shares.", "zero_of_the_shifts": "The blank only adds HfO₂ to HfO₂, which should shift nothing, yet its vacuum step lies 0.21 ± 0.05 V from that of the stack with no layer, for an unknown cause. So the zero of these shifts is unsure by about that much, and those from the blank were mostly more negative than the measured ones.", "threshold_shift_of_all_cells_V": {"mean": -0.625, "standard_error": 0.087, "cells": 96, "mean_from_the_stack_with_no_layer": -0.365}, "r2SCAN": {"vacuum_step_hafnia_less_silica_eV": -0.649, "slab_gap_eV": 2.043, "highest_filled_state_shares": {"O": 0.95, "Si": 0.0, "Hf": 0.05, "Hg": 0.0}, "lowest_empty_state_shares": {"O": 0.48, "Si": 0.03, "Hf": 0.04, "Hg": 0.45}, "threshold_shift_V": -0.748, "largest_force_left_eV_per_angstrom": 0.106, "dopants": {"Hg": {"effective_coordination_number": 2.27, "oxygen_bond_angstrom": 2.064, "share_of_its_oxygens_on_Si": 0.71, "share_of_its_oxygens_on_Hf": 0.29}}, "Si_O_Si_bridges": 45, "oxygens_on_one_Si": 6, "O_O_bonds": 0}, "structure_from_the_learned_potentials": {"cell_angstrom": [10.5, 10.5, 28.0], "elements": "O Si Si Si O O O Si O O O Si Si O Si O Si Si Si O Si O O Si O O O Si Si O O O O O Si O O Si O O Si O O O O Si O O Si O O O O Si O Si O O O Si Si O O Si O O O O O O O O O O O O O O O Hf O O O Hf O O O Hf O O Hf O Hf O O O O Hf O O O Hf O O Hf O O Hf Hf Hf O O O Hf O Hf O O O O O Hf Hf Hf Hf O O O Hf Hf O O Hf O O O Hf Hf Hf O Hf O O O Hg O Hg O O Hg O Hg", "tags": "00111100000110111001000110100110001110100111110011010100111110001101111012212111111212121221211121122221122121122121221212122111122212221121222111111111", "positions_angstrom": [[3.377, 3.662, 5.984], [4.443, 4.417, 6.968], [7.156, 6.547, 9.166], [5.804, 1.884, 11.161], [7.513, 7.017, 12.399], [1.503, 6.275, 12.018], [4.053, 10.207, 8.432], [3.452, 9.07, 7.43], [10.32, 10.194, 5.797], [0.429, 7.787, 7.081], [9.6, 4.135, 7.295], [3.584, 8.665, 12.169], [4.882, 10.009, 9.787], [0.727, 4.237, 5.34], [4.974, 4.608, 14.045], [4.678, 0.865, 10.617], [0.909, 7.698, 11.473], [1.226, 7.245, 8.429], [0.24, 4.218, 8.414], [3.51, 4.715, 13.225], [5.361, 7.169, 6.912], [0.87, 9.965, 8.252], [9.397, 2.346, 5.307], [8.403, 8.014, 11.481], [0.736, 1.27, 10.152], [4.699, 8.564, 6.526], [9.167, 2.158, 12.082], [9.644, 3.925, 5.708], [10.428, 0.563, 8.927], [1.962, 8.833, 11.986], [9.078, 10.39, 9.47], [4.219, 6.012, 6.845], [7.773, 5.666, 7.94], [6.551, 6.678, 5.92], [1.543, 2.21, 11.21], [5.336, 3.35, 10.722], [9.946, 3.751, 9.755], [0.819, 9.331, 6.752], [5.815, 1.681, 12.75], [2.749, 7.837, 8.267], [1.814, 3.294, 6.187], [8.242, 7.534, 9.91], [1.892, 1.29, 12.576], [4.124, 9.612, 13.355], [6.194, 4.776, 12.943], [3.066, 5.816, 12.123], [6.019, 4.172, 6.575], [0.948, 5.666, 8.525], [7.687, 10.462, 10.242], [6.451, 9.806, 9.427], [9.992, 1.498, 7.674], [9.926, 7.984, 12.042], [1.41, 1.772, 5.776], [3.953, 3.869, 10.068], [2.364, 9.515, 6.301], [7.235, 5.285, 6.43], [3.904, 7.127, 12.572], [2.838, 2.771, 10.471], [0.745, 7.771, 9.878], [9.666, 3.518, 11.387], [7.222, 5.47, 11.92], [4.112, 3.984, 8.492], [5.928, 7.349, 8.44], [10.37, 1.303, 6.093], [6.642, 5.606, 10.391], [0.77, 3.514, 11.825], [1.483, 3.366, 7.785], [7.874, 9.558, 11.603], [4.31, 8.844, 10.733], [8.677, 4.731, 11.852], [3.519, 5.304, 10.658], [8.346, 4.826, 5.314], [0.042, 9.57, 16.946], [3.407, 5.35, 20.876], [10.405, 0.099, 20.873], [8.752, 1.474, 18.9], [6.905, 7.877, 20.686], [8.668, 4.004, 18.908], [3.29, 4.293, 17.006], [3.396, 8.092, 18.558], [5.13, 6.723, 18.947], [1.672, 1.486, 19.04], [10.386, 6.752, 17.079], [10.406, 3.876, 22.262], [8.501, 9.251, 18.354], [8.654, 2.582, 22.633], [10.405, 4.295, 17.018], [1.656, 1.212, 21.155], [1.641, 9.241, 18.875], [5.155, 7.834, 22.641], [3.407, 3.874, 22.258], [3.412, 1.481, 17.068], [5.158, 1.211, 21.156], [3.32, 6.753, 17.079], [1.628, 6.739, 19.04], [5.191, 3.965, 18.656], [3.404, 2.623, 20.672], [8.88, 0.369, 17.122], [5.158, 1.499, 19.032], [1.66, 5.022, 22.692], [3.406, 0.096, 20.87], [8.656, 6.468, 21.173], [1.655, 2.582, 22.626], [7.056, 4.172, 16.957], [1.641, 5.469, 17.461], [8.656, 10.279, 22.689], [10.407, 5.352, 20.88], [6.831, 8.052, 18.494], [10.405, 9.131, 22.268], [1.704, 0.191, 17.483], [3.378, 9.522, 17.012], [5.156, 2.581, 22.628], [10.398, 2.627, 20.674], [8.658, 5.418, 17.477], [5.156, 5.021, 22.691], [10.353, 8.15, 18.496], [10.397, 7.878, 20.687], [8.653, 7.836, 22.648], [5.15, 5.717, 15.174], [6.905, 2.625, 20.673], [4.881, 3.132, 14.74], [8.655, 1.215, 21.158], [6.933, 2.825, 18.486], [5.158, 6.463, 21.169], [6.907, 3.874, 22.261], [6.312, 9.203, 16.586], [5.163, 9.284, 18.875], [0.078, 1.552, 17.03], [5.081, 0.217, 17.467], [3.406, 9.13, 22.265], [6.908, 5.35, 20.878], [1.657, 10.277, 22.686], [10.433, 2.901, 18.564], [5.155, 10.277, 22.687], [1.653, 7.835, 22.64], [8.658, 5.023, 22.693], [5.135, 5.449, 17.183], [3.419, 2.919, 18.525], [6.906, 9.129, 22.267], [1.654, 4.025, 18.894], [1.656, 6.464, 21.17], [6.907, 0.097, 20.873], [3.404, 7.875, 20.684], [8.653, 6.77, 19.046], [3.508, 2.002, 13.755], [6.905, 1.256, 17.09], [5.265, 8.933, 14.877], [8.939, 0.634, 14.988], [6.974, 6.646, 17.101], [7.386, 1.288, 13.878], [7.222, 1.492, 10.487], [0.031, 1.081, 13.68]]}, "structure_after_r2SCAN": {"cell_angstrom": [10.5, 10.5, 28.0], "elements": "O Si Si Si O O O Si O O O Si Si O Si O Si Si Si O Si O O Si O O O Si Si O O O O O Si O O Si O O Si O O O O Si O O Si O O O O Si O Si O O O Si Si O O Si O O O O O O O O O O O O O O O Hf O O O Hf O O O Hf O O Hf O Hf O O O O Hf O O O Hf O O Hf O O Hf Hf Hf O O O Hf O Hf O O O O O Hf Hf Hf Hf O O O Hf Hf O O Hf O O O Hf Hf Hf O Hf O O O Hg O Hg O O Hg O Hg", "tags": "00111100000110111001000110100110001110100111110011010100111110001101111012212111111212121221211121122221122121122121221212122111122212221121222111111111", "positions_angstrom": [[3.377, 3.662, 5.984], [4.443, 4.417, 6.968], [7.17, 6.566, 9.158], [5.806, 1.926, 11.143], [7.549, 7.061, 12.388], [1.527, 6.341, 12.029], [4.053, 10.207, 8.432], [3.452, 9.07, 7.43], [10.32, 10.194, 5.797], [0.429, 7.787, 7.081], [9.6, 4.135, 7.295], [3.601, 8.749, 12.154], [4.905, 10.049, 9.772], [0.727, 4.237, 5.34], [5.057, 4.758, 14.023], [4.689, 0.921, 10.569], [0.926, 7.754, 11.461], [1.226, 7.245, 8.429], [0.24, 4.218, 8.414], [3.575, 4.815, 13.22], [5.361, 7.169, 6.912], [0.87, 9.965, 8.252], [9.397, 2.346, 5.307], [8.419, 8.062, 11.46], [0.754, 1.278, 10.15], [4.699, 8.564, 6.526], [9.17, 2.221, 12.078], [9.644, 3.925, 5.708], [10.428, 0.563, 8.927], [1.983, 8.9, 11.926], [9.088, 10.404, 9.488], [4.219, 6.012, 6.845], [7.773, 5.666, 7.94], [6.551, 6.678, 5.92], [1.567, 2.241, 11.182], [5.339, 3.399, 10.73], [9.951, 3.75, 9.746], [0.819, 9.331, 6.752], [5.804, 1.698, 12.728], [2.749, 7.837, 8.267], [1.814, 3.294, 6.187], [8.25, 7.568, 9.891], [1.977, 1.375, 12.568], [4.085, 9.752, 13.303], [6.272, 4.788, 12.907], [3.099, 5.903, 12.117], [6.019, 4.172, 6.575], [0.948, 5.666, 8.525], [7.687, 10.505, 10.238], [6.468, 9.863, 9.388], [9.992, 1.498, 7.674], [9.942, 8.057, 12.017], [1.41, 1.772, 5.776], [3.962, 3.921, 10.07], [2.364, 9.515, 6.301], [7.235, 5.285, 6.43], [3.924, 7.217, 12.556], [2.849, 2.817, 10.447], [0.737, 7.777, 9.868], [9.687, 3.56, 11.379], [7.281, 5.521, 11.904], [4.112, 3.984, 8.492], [5.928, 7.349, 8.44], [10.37, 1.303, 6.093], [6.677, 5.629, 10.386], [0.791, 3.539, 11.805], [1.483, 3.366, 7.785], [7.85, 9.59, 11.589], [4.362, 8.889, 10.73], [8.748, 4.811, 11.832], [3.528, 5.359, 10.652], [8.346, 4.826, 5.314], [0.249, 10.242, 16.812], [3.617, 6.076, 20.711], [10.616, 0.825, 20.708], [8.953, 2.186, 18.765], [7.116, 8.603, 20.521], [8.878, 4.714, 18.74], [3.477, 4.95, 16.852], [3.617, 8.781, 18.385], [5.345, 7.434, 18.793], [1.867, 2.203, 18.876], [10.596, 7.443, 16.916], [10.617, 4.602, 22.097], [8.7, 9.937, 18.234], [8.865, 3.308, 22.468], [10.613, 4.984, 16.856], [1.866, 1.938, 20.99], [1.866, 9.944, 18.728], [5.366, 8.56, 22.476], [3.617, 4.6, 22.093], [3.594, 2.15, 16.936], [5.368, 1.937, 20.991], [3.573, 7.428, 16.901], [1.85, 7.451, 18.854], [5.393, 4.67, 18.495], [3.615, 3.349, 20.507], [9.066, 1.03, 17.034], [5.367, 2.211, 18.857], [1.87, 5.748, 22.527], [3.616, 0.822, 20.705], [8.866, 7.194, 21.008], [1.866, 3.308, 22.461], [7.27, 4.844, 16.801], [1.848, 6.151, 17.292], [8.867, 11.004, 22.524], [10.617, 6.078, 20.715], [7.028, 8.732, 18.327], [10.616, 9.857, 22.103], [1.904, 0.874, 17.346], [3.584, 10.197, 16.832], [5.367, 3.307, 22.463], [10.609, 3.353, 20.51], [8.865, 6.107, 17.302], [5.367, 5.747, 22.526], [10.573, 8.83, 18.336], [10.608, 8.604, 20.522], [8.864, 8.561, 22.483], [5.287, 5.976, 15.014], [7.115, 3.351, 20.508], [4.971, 3.285, 14.724], [8.866, 1.941, 20.993], [7.145, 3.521, 18.332], [5.369, 7.189, 21.004], [7.118, 4.6, 22.096], [6.52, 9.914, 16.394], [5.378, 9.993, 18.695], [0.257, 2.226, 16.873], [5.288, 0.924, 17.298], [3.617, 9.856, 22.1], [7.119, 6.076, 20.713], [1.868, 11.003, 22.522], [10.638, 3.602, 18.397], [5.366, 11.003, 22.522], [1.864, 8.561, 22.475], [8.868, 5.749, 22.528], [5.346, 6.098, 17.032], [3.608, 3.608, 18.371], [7.117, 9.855, 22.102], [1.848, 4.739, 18.738], [1.867, 7.19, 21.005], [7.118, 0.823, 20.708], [3.614, 8.601, 20.519], [8.847, 7.466, 18.862], [3.569, 2.181, 13.731], [7.128, 1.942, 16.944], [5.374, 9.455, 14.804], [9.068, 1.071, 14.91], [7.147, 7.335, 16.903], [7.462, 1.57, 13.809], [7.233, 1.536, 10.488], [0.192, 1.236, 13.688]]}, "run_times": ["melt and quench of 2 cells with the learned potential PET-MAD, 64 runs (152 atoms): 1,968 to 5,319 s each on 4 vCPUs (AMD EPYC, Intel Xeon).", "r²SCAN relaxation, 122 runs (152 atoms): 125 to 1,780 s each on 16 vCPUs (AMD EPYC, Intel Xeon).", "HSE06 single point, 4 runs (152 atoms): 335 to 426 s each on 16 vCPUs (AMD EPYC)."]}